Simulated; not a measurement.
{"series": "Y on B's site in different crystals, at a charge of 0, as a scatterer of heat", "what_changes": "the host, in order of its own conductivity", "about": "These values are gathered from the members' own records, and the series may have further members that aren't given here. A pair of members is compared in the methods that have both. The methods disagree on it if two put it in opposite orders, each by more than any stated margin, and it's otherwise too close to tell if one is within that margin. Signs are counted likewise. A percentage is null where the mean size is within the margin. Agreement between methods doesn't show that they're right.", "quantities": [{"quantity": "the thermal resistivity that 1e20 defects per cm³ add at 300 K, in m K/kW", "methods_and_checks": ["Each value is from VASP's force constants in that method, our T-matrix for one defect, and phono3py's Boltzmann equation, with our own sum over the three lowest branches. HSE06 and PBEsol take part of their force constants from r²SCAN, so the three aren't independent. Scattering by free carriers is left out, and for dopants that give them the measured added resistivity is typically four times r²SCAN's. For other impurities r²SCAN's is typically off by a factor of 1.6, either way. Both missed our pass mark of 1.5. Defects nearly always lower the conductivity, so the tally of signs says little here."], "members": [{"member": "BP", "note": "In r²SCAN the guest has moved 0.8 Å off the site of the B that it replaces, so it isn't a plain substitution.", "r²SCAN": 6.91, "HSE06": 6.67, "PBEsol": 7.17}, {"member": "cubic BN", "r²SCAN": 2.64, "HSE06": 2.45, "PBEsol": 2.47}, {"member": "BAs", "note": "In r²SCAN the guest has moved 1.0 Å off the site of the B that it replaces, so it isn't a plain substitution, and is more like an interstitial beside a vacancy.", "r²SCAN": 10.8, "HSE06": 10.4, "PBEsol": 10.7}], "agreement": {"all methods": {"on_each_member's_sign": {"agree": 3, "disagree": 0}, "on_each_pair's_order": {"agree": 3, "disagree": 0}}, "HSE06 against r²SCAN": {"on_each_member's_sign": {"agree": 3, "disagree": 0}, "on_each_pair's_order": {"agree": 3, "disagree": 0}, "mean_difference": -0.277, "mean_absolute_difference_as_percent_of_the_mean_size": 4.1, "mean_absolute_difference_in_changes_between_members_as_percent_of_their_mean_size": 2.6}, "PBEsol against r²SCAN": {"on_each_member's_sign": {"agree": 3, "disagree": 0}, "on_each_pair's_order": {"agree": 3, "disagree": 0}, "mean_difference": -0.00333, "mean_absolute_difference_as_percent_of_the_mean_size": 2.6, "mean_absolute_difference_in_changes_between_members_as_percent_of_their_mean_size": 5.3}}}, {"quantity": "the fall in the conductivity, as a mean over directions, at 300 K with 1e20 defects per cm³, in per cent", "methods_and_checks": ["Each value is from VASP's force constants in that method, our T-matrix for one defect, and phono3py's Boltzmann equation, with our own sum over the three lowest branches. HSE06 and PBEsol take part of their force constants from r²SCAN, so the three aren't independent. Scattering by free carriers is left out, and for dopants that give them the measured added resistivity is typically four times r²SCAN's. For other impurities r²SCAN's is typically off by a factor of 1.6, either way. Both missed our pass mark of 1.5. Defects nearly always lower the conductivity, so the tally of signs says little here."], "members": [{"member": "BP", "note": "In r²SCAN the guest has moved 0.8 Å off the site of the B that it replaces, so it isn't a plain substitution.", "r²SCAN": 75.7, "HSE06": 77.4, "PBEsol": 77.3}, {"member": "cubic BN", "r²SCAN": 67.5, "HSE06": 68.3, "PBEsol": 67.6}, {"member": "BAs", "note": "In r²SCAN the guest has moved 1.0 Å off the site of the B that it replaces, so it isn't a plain substitution, and is more like an interstitial beside a vacancy.", "r²SCAN": 94.0, "HSE06": 94.4, "PBEsol": 93.1}], "agreement": {"margin": 1.0, "all methods": {"on_each_member's_sign": {"agree": 3, "disagree": 0}, "on_each_pair's_order": {"agree": 3, "disagree": 0}}, "HSE06 against r²SCAN": {"on_each_member's_sign": {"agree": 3, "disagree": 0}, "on_each_pair's_order": {"agree": 3, "disagree": 0}, "mean_difference": 0.967, "mean_absolute_difference_as_percent_of_the_mean_size": 1.2, "mean_absolute_difference_in_changes_between_members_as_percent_of_their_mean_size": 4.9}, "PBEsol against r²SCAN": {"on_each_member's_sign": {"agree": 3, "disagree": 0}, "on_each_pair's_order": {"agree": 3, "disagree": 0}, "mean_difference": 0.267, "mean_absolute_difference_as_percent_of_the_mean_size": 1.1, "mean_absolute_difference_in_changes_between_members_as_percent_of_their_mean_size": 9.4}}}, {"quantity": "the guest's mean stiffness against being moved alone, as a change in per cent from that of the atom that it replaces", "methods_and_checks": ["Each value is from VASP's force constants in that method, our T-matrix for one defect, and phono3py's Boltzmann equation, with our own sum over the three lowest branches. HSE06 and PBEsol take part of their force constants from r²SCAN, so the three aren't independent. Scattering by free carriers is left out, and for dopants that give them the measured added resistivity is typically four times r²SCAN's. For other impurities r²SCAN's is typically off by a factor of 1.6, either way. Both missed our pass mark of 1.5."], "members": [{"member": "BP", "note": "In r²SCAN the guest has moved 0.8 Å off the site of the B that it replaces, so it isn't a plain substitution.", "r²SCAN": 2.0, "HSE06": -2.0, "PBEsol": -1.0}, {"member": "cubic BN", "r²SCAN": 15.0, "HSE06": 10.0, "PBEsol": 13.0}, {"member": "BAs", "note": "In r²SCAN the guest has moved 1.0 Å off the site of the B that it replaces, so it isn't a plain substitution, and is more like an interstitial beside a vacancy.", "r²SCAN": 9.0, "HSE06": 5.0, "PBEsol": 6.0}], "agreement": {"margin": 2.0, "all methods": {"on_each_member's_sign": {"agree": 2, "disagree": 0, "too_close_to_tell": 1}, "on_each_pair's_order": {"agree": 3, "disagree": 0}}, "HSE06 against r²SCAN": {"on_each_member's_sign": {"agree": 2, "disagree": 0, "too_close_to_tell": 1}, "on_each_pair's_order": {"agree": 3, "disagree": 0}, "mean_difference": -4.33, "mean_absolute_difference_as_percent_of_the_mean_size": 50.0, "mean_absolute_difference_in_changes_between_members_as_percent_of_their_mean_size": 7.7}, "PBEsol against r²SCAN": {"on_each_member's_sign": {"agree": 2, "disagree": 0, "too_close_to_tell": 1}, "on_each_pair's_order": {"agree": 3, "disagree": 0}, "mean_difference": -2.67, "mean_absolute_difference_as_percent_of_the_mean_size": 30.8, "mean_absolute_difference_in_changes_between_members_as_percent_of_their_mean_size": 7.7}}}]}